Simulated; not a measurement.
{"title": "H₂O breaking the last Si–O back bond of (*O)Si(OH)₃, with a neighbouring group of the surface as the proton's relay, on α-quartz SiO₂(10-10) with 7.6 vicinal silanols per nm² (after 2 H₂O)", "sort": "cleavage of the last back bond", "process": "chemical etching, by neutral molecules or atoms in a vacuum, with no ions, light or solvent", "equation": "(*O)Si(OH)₃ + H₂O(g) → *OH + Si(OH)₄(g)", "notation": "A star marks an atom that is bound to the rest of the solid, a dot a dangling bond, and (g) one molecule or atom in the gas.", "surface": "α-quartz SiO₂(10-10) with 7.6 vicinal silanols per nm². The surface had already been through (*O)₃Si(OH) + H₂O(g) → (*O)₂Si(OH)₂ + *OH. Then came (*O)₂Si(OH)₂ + H₂O(g) → (*O)Si(OH)₃ + *OH. Each earlier step gave the lowest such product that a search found, whatever its barrier.", "molecules": ["H₂O, water"], "series": [{"series": "A molecule breaks one of a surface atom's bonds (the etchant: H₂O; the surface: α-quartz SiO₂(10-10) with 7.6 vicinal silanols per nm²; the site: 1; the bond: to *O (a back bond); the atom's end groups: (OH)₃; the atom's bonds to the solid: 1; the earlier steps: 2 × H₂O)", "what_changes": "the proton's relay", "here": "a group of the surface"}, {"series": "A molecule breaks one of a surface atom's bonds (the etchant: H₂O; the proton's relay: a group of the surface; the atom's end groups: (OH)₃; the atom's bonds to the solid: 1; the earlier steps: 2 × H₂O; the kind of bond: one to the solid)", "what_changes": "the surface and its site", "here": "α-quartz SiO₂(10-10) with 7.6 vicinal silanols per nm²; site 1; (*O)Si(OH)₃; bond to *O (a back bond)"}, {"series": "A molecule breaks one of a surface atom's bonds (the etchant: H₂O; the proton's relay: a group of the surface; the surface: α-quartz SiO₂(10-10) with 7.6 vicinal silanols per nm²; the site: 1; the atom's end groups at first: (OH); the kind of bond: one to the solid; the earlier steps' gas: H₂O)", "what_changes": "the number of earlier steps on that atom", "here": "2, (*O)Si(OH)₃, bond to *O (a back bond)"}], "method": {"slab": "The slab was cut from the bulk crystal, with six planes of Si. Its lowest layers are held at the bulk's places, and their cut bonds are capped with OH. Its top was annealed with the learned potential PET-MAD-S 1.6, and r²SCAN+rVV10 then chose among several forms. For this record DFT relaxed all but the 50 held atoms of the slab's 126 (Si₃₀H₂₄O₇₂), in a periodic cell of 11.12 by 11.80 Å at 85° (1.31 nm²) that is 25 Å high. The cell's sides and the held atoms' places were set beforehand, with our DFT code, another plane-wave PAW code.", "dft": "Plane-wave PAW DFT in VASP 6.6.1, with a cutoff of 500 eV, the Γ point alone, Gaussian smearing of 0.01 eV and a dipole correction. Each gas is one molecule in a box, at the same cutoff. The PAW datasets are VASP's H_GW, O_GW_new and Si, whose projectors are applied in real space on slabs. Structures were converged on r²SCAN+rVV10's own forces, to 0.03 eV/Å unless a doubt says otherwise, by our optimiser, in which a learned potential only chooses the next point. Each energy is then a single point from a fresh start, with its total moment held at a whole number. Where a closed shell on a slab had orbitals that polarise easily, or a narrow gap, a start with opposed moments was tried too, and a triplet if that won, if the gap was narrow or, in r²SCAN+rVV10, if one atom had filled and empty levels close together. A molecule with a small gap was tried at other total moments. Other methods began from r²SCAN+rVV10's moments, and on a slab kept an open shell's total. The lowest state is given, and that search can miss a lower one. The values in HSE06-D3(BJ), rev-vdW-DF2 and RPBE are such single points on r²SCAN+rVV10's structures, and not those methods' own minima or saddles. RPBE has no dispersion term, so can put a state that dispersion binds, as it does a large adsorbed molecule, far too high. Short launches in RPBE start each run, seed its spins, and print the charges of r²SCAN+rVV10's orbitals, which they then hold still. Their energies and forces, of which VASP can warn, aren't used. HSE06's exact exchange is on VASP's coarser grid (PRECFOCK = Fast), which by an estimate puts about 1% of such cases off by 0.02 to 0.05 eV, or over 10% of a small value.", "search": "Paths were searched with the potential PET-MAD (PET-MAD-S 1.6, learned from r²SCAN without spin), with D3(BJ) added. From 5 choices of reacting atoms it relaxed 179 poses with the bonds half made, tried to climb from 26 of them to saddles, and drove the bonds from 16 other starts, and found 29 paths, repeats included. 9 of the lowest paths were then tried in DFT. Each saddle has a negative curvature in DFT, and was followed down on both sides. A lower path, or another reaction altogether, may exist. Any barrier between the gas and the path's start wasn't searched for in DFT. Beside those counts, a second search from 40 new starts, with another learned potential, offered DFT two further paths. The lowest product was also sought by a second search, from new starts. Paths were only sought at the bonds that have a relay nearby, but products at any of the site's like bonds. ", "zero_point_terms": "They are harmonic, from the vibrations of 19 atoms at and around the reacting bonds, with all the others held. DFT's are from central differences of 0.03 Å, which soften the turning of an X–H, so that a free H₂'s or HF's reads up to about 200i cm⁻¹. "}, "known_errors": ["Where 17 saddles from the same search were set against experiments, mostly for small molecules on silicon and metals, r²SCAN+rVV10's energy from the gas was off by 0.38 eV on average (70% of their mean size), and too low in 16. Against seven measured activation energies of eliminations from silanes, halodisilanes and germanes in the gas, r²SCAN+rVV10 with zero-point terms was off by 0.18 eV on average (8%), and missed our mark on the changes between like reactions (0.28 eV off, or about 100% of their mean size). On those molecules ωB97M-V (7%) and CCSD(T) (5%) met our marks. The highest step of one atom's removal didn't predict the measured activation energies of eight whole etches of Si and SiO₂, and missed our mark. Three of those, all by halogens or their atoms, had a stage for which no path to a stable product was found, and the other five were off by 0.8 eV on average (about 80%). These checks, and any counts of repeated searches, are from calculations in our DFT code, another code. The quickest 26 of 28 steps that were searched afresh in both codes had the same sort of outcome, though in one a search found only a part of the path. Their r²SCAN+rVV10 barriers and other energies differed by a mean 0.018 eV (under 2%), and by at most 0.05 eV but for two reaction energies (0.13 and 0.28 eV), whose searches probably found different products. The other 2 weren't compared.", "In a random 44 steps with a whole barrier, a harder search from another seed moved that by a mean 0.04 eV (3%), and lowered no highest saddle by over 0.05 eV, but in two it found only a barrier 0.3 or 0.5 eV (5 or 48%) higher. Of eight with a partial or stray path, it lowered one by 1.05 eV (75% of those barriers' mean). Of 11 with no barrier, it gave a saddle in one. ", "Energies are electronic ones, extrapolated to no smearing, with no zero-point, thermal or entropy terms and no spin–orbit coupling. They hold for this slab and coverage, and the slab's size wasn't varied for this case.", "A surface that earlier steps prepared may not be in its lowest form. "], "doubts": ["Some of these results are doubtful; see the notes after them."], "reacting_bonds": {"mechanism_searched": "The reacting Si atom gains OH, and the O atom from which it parts gains H. The proton goes by way of a neighbouring group of the surface, which takes it and gives up one of its own.", "site_and_mechanism": "by a relay", "bonds_to_form": ["Si71–O127", "O103–H128", "O77–H108"], "bonds_to_break": ["O127–H128", "O103–H108", "Si71–O77"]}, "outcome": "One saddle was found on the path. The step's largest rise is from the adsorbed complex to the products apart. On the way other bonds change, and later change back (in intermediate 1, H108–O121 formed; in intermediate 2, O56–H108, O65–H122 and O77–H125 formed, and O56–H122 and O65–H125 parted). A proton is held on the way by the surface's own O, so the surface helps this path as a base or a relay would. The relay passes a proton to an OH on the reacting atom itself, and one reaches the O by way of two silanols as the bond parts. Intermediates 2 and 3 are already the product, but for the numbering of its H atoms. ", "values": [{"quantity": "barrier, for a part of the step", "definition": "The energy of the saddle less that of the adsorbed complex. The path itself starts 0.19 eV above the latter, and no barrier between those two was calculated.", "eV": {"r²SCAN+rVV10": 1.52, "HSE06-D3(BJ)": 1.65, "rev-vdW-DF2": 1.52, "RPBE": 1.76}, "agreement": "The slab's 3 methods with dispersion span 0.13 eV, or 9% of r²SCAN+rVV10's value.", "zero_point_term_to_add_eV": {"r²SCAN+rVV10": -0.04}}, {"quantity": "saddle's energy from the gas, for a part of the step", "definition": "The energy of the saddle less that of the reactants apart. It's negative where the saddle lies below the gas's level.", "eV": {"r²SCAN+rVV10": 0.71, "HSE06-D3(BJ)": 0.88, "rev-vdW-DF2": 0.75, "RPBE": 1.4}, "agreement": "The slab's 3 methods with dispersion agree on the sign, and span 0.17 eV, or 24% of r²SCAN+rVV10's value. RPBE, without dispersion, has the same sign as r²SCAN+rVV10.", "zero_point_term_to_add_eV": {"r²SCAN+rVV10": 0.09}}, {"quantity": "reverse barrier, for a part of the step", "definition": "The energy of the saddle less that of the path's end.", "eV": {"r²SCAN+rVV10": 1.04, "HSE06-D3(BJ)": 1.17, "rev-vdW-DF2": 1.07, "RPBE": 1.68}, "agreement": "The slab's 3 methods with dispersion span 0.13 eV, or 12% of r²SCAN+rVV10's value.", "zero_point_term_to_add_eV": {"r²SCAN+rVV10": 0.02}}, {"quantity": "largest rise", "definition": "Each method's own largest rise from one state to a later one, between the reactants and the products, among the states that it calculated. In r²SCAN+rVV10 it's from the adsorbed complex to the products apart.", "eV": {"r²SCAN+rVV10": 1.6, "HSE06-D3(BJ)": 1.65, "rev-vdW-DF2": 1.52, "RPBE": 1.76}, "agreement": "The slab's 3 methods with dispersion span 0.13 eV, or 8% of r²SCAN+rVV10's value.", "zero_point_term_to_add_eV": {"r²SCAN+rVV10": -0.14}}, {"quantity": "adsorption energy", "definition": "The energy of the adsorbed complex less that of the reactants apart. It's negative where the gas binds, before it reacts. Only places near the reacting sites were searched.", "eV": {"r²SCAN+rVV10": -0.82, "HSE06-D3(BJ)": -0.77, "rev-vdW-DF2": -0.77, "RPBE": -0.36}, "agreement": "The slab's 3 methods with dispersion agree on the sign, and span 0.05 eV, or 6% of r²SCAN+rVV10's value. RPBE, without dispersion, has the same sign as r²SCAN+rVV10.", "zero_point_term_to_add_eV": {"r²SCAN+rVV10": 0.13}}, {"quantity": "reaction energy", "definition": "The energy of the products apart less that of the reactants apart. It's negative where the step releases energy. The surface after was relaxed from this path's end, and may not be in its lowest form.", "eV": {"r²SCAN+rVV10": 0.79, "HSE06-D3(BJ)": 0.82, "rev-vdW-DF2": 0.71, "RPBE": -0.1}, "agreement": "The slab's 3 methods with dispersion agree on the sign, and span 0.11 eV, or 14% of r²SCAN+rVV10's value. RPBE, without dispersion, has the opposite sign to r²SCAN+rVV10.", "zero_point_term_to_add_eV": {"r²SCAN+rVV10": -0.01}}, {"quantity": "reaction energy before anything leaves", "definition": "The energy of the path's end less that of the reactants apart.", "eV": {"r²SCAN+rVV10": -0.33, "HSE06-D3(BJ)": -0.29, "rev-vdW-DF2": -0.32, "RPBE": -0.28}, "agreement": "The slab's 3 methods with dispersion agree on the sign, and span 0.04 eV, or 12% of r²SCAN+rVV10's value. RPBE, without dispersion, has the same sign as r²SCAN+rVV10.", "zero_point_term_to_add_eV": {"r²SCAN+rVV10": 0.07}}, {"quantity": "desorption energy of what leaves", "definition": "The energy of the products apart less that of the path's end. It includes the surface's relaxation afterwards, and no barrier to it was searched for.", "eV": {"r²SCAN+rVV10": 1.12, "HSE06-D3(BJ)": 1.11, "rev-vdW-DF2": 1.03, "RPBE": 0.18}, "agreement": "The slab's 3 methods with dispersion agree on the sign, and span 0.09 eV, or 8% of r²SCAN+rVV10's value. RPBE, without dispersion, has the same sign as r²SCAN+rVV10.", "zero_point_term_to_add_eV": {"r²SCAN+rVV10": -0.08}}], "notes": ["Where two minima follow each other on the path, the saddle between them wasn't located. They can differ in conformation or in bonding.", "No saddle was located between intermediate 3 and the path's end. But a chain of 19 DFT points joins them, in steps of at most 0.45 Å for an atom and 0.15 Å for a bond, and in r²SCAN+rVV10 its top lies at +0.44 eV, against +0.71 eV for the saddle.", "A separate search over sites and conformers found no product of this equation alone that lies more than 0.05 eV below this path's.", "No rate is given, since the barrier or the vibrations that were calculated don't support one."], "states": {"about": "All of these are r²SCAN+rVV10's, unless a key names another method. An atom's number is its place in the cell, and a bonded neighbour is any atom within about 1.3 times the sum of the covalent radii, which at a saddle can be a mere contact. Energies count from the surface before the step, with any arriving gas far away. An imaginary wavenumber is from DFT's curvature along a direction that the optimiser's model gave, so its size is roughly a lower limit. Stiff vibrations are the harmonic ones above 1300 cm⁻¹, of the atoms around the reacting bonds alone. A slab's gap and edges are those of the whole thin slab at its k-points, surface states and underside included, so they aren't the material's own. Where a molecule has no bound empty level, its LUMO is a state of its box. The dipole is the whole cell's, and is positive where its positive end is on top. Bader's charges are from VASP's smooth valence density, in basins that critic2 found, and in tests lay up to 0.23 e from those of our DFT code (about 6% of Si's, and 10% of H's). ", "in_order": [{"state": "the surface before the step", "is": "a minimum", "lengths_Å": {"O77–H108": 3.27, "O103–H108": 0.99, "Si71–O77": 1.64}, "stiff_vibrations_per_cm": [3264, 3450, 3489, 3518, 3535, 3829], "bonded_neighbours_Å": {"Si71": "O111 1.60, O121 1.63, O77 1.64, O124 1.64", "O77": "Si67 1.64, Si71 1.64", "O103": "H108 0.99, Si68 1.63", "H108": "O103 0.99"}, "bader_charges_e": {"Si71": 3.23, "O77": -1.63, "O103": -1.53, "H108": 0.72}, "gap_eV": {"r²SCAN+rVV10": 6.37, "HSE06-D3(BJ)": 7.48}, "band_edges_from_the_vacuum_eV": {"r²SCAN+rVV10": {"highest_filled": -8.03, "lowest_empty": -1.66}, "HSE06-D3(BJ)": {"highest_filled": -8.95, "lowest_empty": -1.46}}, "dipole_e_Å": 0.06, "angles_deg": {"Si71–O77–Si67": 136}}, {"state": "the arriving gas", "is": "a molecule of H₂O", "lengths_Å": {"O127–H128": 0.96}, "stiff_vibrations_per_cm": [1629, 3778, 3882], "bonded_neighbours_Å": {"O127": "H128 0.96, H129 0.96", "H128": "O127 0.96"}, "bader_charges_e": {"O127": -1.25, "H128": 0.62}, "homo_lumo_gap_eV": {"r²SCAN+rVV10": 7.19, "HSE06-D3(BJ)": 7.95}}, {"state": "the adsorbed complex", "is": "a minimum off the path, the lowest that was found with the gas whole, which may lie at another site", "energy_eV": -0.82, "lengths_Å": {"O127–H128": 0.96, "H129–O115": 1.64, "O127–H107": 1.68}, "bonded_neighbours_Å": {"H107": "O102 0.99", "O115": "H120 0.99, Si75 1.63", "O127": "H128 0.96, H129 1.00", "H128": "O127 0.96", "H129": "O127 1.00"}, "bader_charges_e": {"H107": 0.69, "O115": -1.51, "O127": -1.29, "H128": 0.64, "H129": 0.68, "sum over the atoms from the gas": 0.03}, "gap_eV": {"r²SCAN+rVV10": 6.35, "HSE06-D3(BJ)": 7.46}, "dipole_e_Å": 0.11}, {"state": "the path's start", "is": "a minimum", "energy_eV": -0.62, "lengths_Å": {"Si71–O127": 3.42, "O103–H128": 4.96, "O77–H108": 3.44, "O127–H128": 0.97, "O103–H108": 0.99, "Si71–O77": 1.65}}, {"state": "the saddle", "is": "a saddle", "energy_eV": 0.71, "lengths_Å": {"Si71–O127": 1.77, "O103–H128": 1.3, "O77–H108": 2.92, "O127–H128": 1.12, "O103–H108": 1.6, "Si71–O77": 1.69}, "angles_deg": {"H128–O127–Si71": 117, "O77–Si71–O127": 121, "O127–H128–O103": 164, "H108–O103–H128": 68, "O103–H108–O77": 108, "Si71–O77–H108": 56}, "imaginary_wavenumber_per_cm": 229, "bonded_neighbours_Å": {"Si71": "O124 1.66, O111 1.66, O77 1.69, O127 1.77, O121 1.87", "O77": "Si67 1.63, Si71 1.69", "O103": "Si68 1.60", "H108": "O121 1.00", "O127": "H129 0.97, H128 1.12, Si71 1.77", "H128": "O127 1.12"}, "bader_charges_e": {"Si71": 3.24, "O77": -1.63, "O103": -1.52, "H108": 0.68, "O127": -1.41, "H128": 0.69}, "gap_eV": {"r²SCAN+rVV10": 6.07, "HSE06-D3(BJ)": 7.2}, "dipole_e_Å": -0.2, "other_bonds_since_the_reactants": "H108–O121 formed"}, {"state": "intermediate 1", "is": "a minimum", "energy_eV": 0.18, "lengths_Å": {"Si71–O127": 1.66, "O103–H128": 0.98, "O77–H108": 3.36, "O127–H128": 1.77, "O103–H108": 3.72, "Si71–O77": 1.7}, "other_bonds_since_the_reactants": "H108–O121 formed"}, {"state": "intermediate 2", "is": "a minimum", "energy_eV": -0.36, "lengths_Å": {"Si71–O127": 1.63, "O103–H128": 0.98, "O77–H108": 2.28, "O127–H128": 3.81, "O103–H108": 2.75, "Si71–O77": 3.09}, "other_bonds_since_the_reactants": "O56–H108, O65–H122 and O77–H125 formed, and O56–H122 and O65–H125 parted"}, {"state": "intermediate 3", "is": "a minimum", "energy_eV": -0.35, "lengths_Å": {"Si71–O127": 1.62, "O103–H128": 0.98, "O77–H108": 2.31, "O127–H128": 3.88, "O103–H108": 2.69, "Si71–O77": 3.38}, "other_bonds_since_the_reactants": "O56–H108, O65–H122 and O77–H125 formed, and O56–H122 and O65–H125 parted"}, {"state": "the path's end", "is": "a minimum", "energy_eV": -0.33, "lengths_Å": {"Si71–O127": 1.62, "O103–H128": 0.99, "O77–H108": 0.98, "O127–H128": 4.07, "O103–H108": 2.79, "Si71–O77": 3.41}, "stiff_vibrations_per_cm": [3273, 3359, 3415, 3451, 3490, 3713, 3806, 3864], "bonded_neighbours_Å": {"Si71": "O111 1.61, O127 1.62, O121 1.64, O124 1.65", "O77": "H108 0.98, Si67 1.64", "O103": "H128 0.99, Si68 1.63", "H108": "O77 0.98", "O127": "H129 0.96, Si71 1.62", "H128": "O103 0.99"}, "bader_charges_e": {"Si71": 3.22, "O77": -1.5, "O103": -1.53, "H108": 0.69, "O127": -1.46, "H128": 0.73}, "gap_eV": {"r²SCAN+rVV10": 6.25, "HSE06-D3(BJ)": 7.37}, "dipole_e_Å": -0.11}, {"state": "the surface after the step", "is": "a minimum", "lengths_Å": {"O103–H128": 0.96, "O77–H108": 0.98, "O103–H108": 2.97}, "stiff_vibrations_per_cm": [3378, 3490, 3655, 3807], "bonded_neighbours_Å": {"O77": "H108 0.98, Si67 1.63", "O103": "H128 0.96, Si68 1.64", "H108": "O77 0.98", "H128": "O103 0.96"}, "bader_charges_e": {"O77": -1.48, "O103": -1.48, "H108": 0.67, "H128": 0.69}, "gap_eV": {"r²SCAN+rVV10": 6.31, "HSE06-D3(BJ)": 7.42}, "band_edges_from_the_vacuum_eV": {"r²SCAN+rVV10": {"highest_filled": -8.35, "lowest_empty": -2.04}, "HSE06-D3(BJ)": {"highest_filled": -9.26, "lowest_empty": -1.84}}, "dipole_e_Å": -0.22}, {"state": "the leaving gas", "is": "a molecule of SiH₄O₄", "lengths_Å": {"Si71–O127": 1.63}, "stiff_vibrations_per_cm": [3853, 3853, 3855, 3857], "bonded_neighbours_Å": {"Si71": "O124 1.63, O121 1.63, O111 1.63, O127 1.63", "O127": "H129 0.96, Si71 1.63"}, "bader_charges_e": {"Si71": 3.23, "O127": -1.45}, "homo_lumo_gap_eV": {"r²SCAN+rVV10": 7.21, "HSE06-D3(BJ)": 7.93}}]}, "structures": {"about": "Positions in Å of the reacting groups and the atoms that hold them, with the vacuum along +z. The minima and saddles are r²SCAN+rVV10's. The slab is periodic in its plane, so two bonded atoms may be printed a cell apart.", "the path's start": "Si67 5.13 7.07 13.64; Si68 8.13 11.97 13.37; Si71 4.76 9.41 15.60; O77 4.66 8.52 14.22; O103 7.77 11.06 14.67; H108 6.82 11.09 14.98; O111 5.81 8.77 16.64; H116 6.70 8.59 16.29; O121 5.22 10.92 15.15; H123 4.95 11.14 14.23; O124 3.26 9.47 16.23; H126 3.07 10.36 16.66; O127 2.98 11.92 17.09; H128 3.28 12.42 16.31; H129 3.57 12.19 17.81", "the saddle": "Si67 5.09 7.17 13.70; Si68 7.98 11.94 13.56; Si71 4.67 9.46 15.75; O77 4.72 8.66 14.27; O103 7.49 11.11 14.83; H108 5.90 11.29 14.76; O111 4.73 8.18 16.80; H116 4.59 7.29 16.44; O121 4.92 11.08 14.85; H123 4.61 11.08 13.89; O124 3.15 10.01 16.13; H126 3.00 10.94 15.88; O127 6.16 10.04 16.52; H128 6.89 10.58 15.86; H129 6.57 9.32 17.02", "the path's end": "Si67 5.23 7.18 13.54; Si68 7.97 11.96 13.46; Si71 4.10 10.51 16.87; O77 4.90 8.68 14.10; O103 7.31 11.02 14.61; H108 5.18 9.50 13.64; O111 4.85 9.09 16.95; H116 5.13 8.73 16.10; O121 4.83 11.37 15.68; H123 4.27 12.08 15.28; O124 2.49 10.33 16.50; H126 1.90 10.91 16.99; O127 4.06 11.26 18.30; H128 6.42 11.22 14.98; H129 4.90 11.48 18.73"}, "notes_on_the_results": {"doubts": ["Si71–O77 parted between intermediate 1 and intermediate 2, where no saddle was located, so the saddles given are those of other parts of the step.", "On a stretch with no located saddle, a chain of DFT points rose 0.04 eV further than to any saddle that is given, so a higher saddle may lie there."]}, "run_times": ["search for the lowest product with the learned potential PET-MAD and D3(BJ), 4 runs (123 to 129 atoms): 444 to 882 s each on 16 vCPUs (AMD EPYC, Intel Xeon).", "relaxations with the learned potential PET-MAD and D3(BJ) (126 atoms): 801 s on 8 vCPUs (AMD EPYC).", "search for the step's paths with the learned potential PET-MAD and D3(BJ) (129 atoms): 5,547 s on 16 vCPUs (AMD EPYC).", "starts for a second search with the learned potential PET-MAD and D3(BJ) (129 atoms): 851 s on 8 vCPUs (AMD EPYC).", "searches for saddles and their ends with a learned potential, and not DFT (129 atoms): 89 s on one shared H100.", "single points on a second search's paths with the learned potential PET-MAD and D3(BJ) (129 atoms): 589 s on 4 vCPUs (AMD EPYC).", "first guesses at the step's saddles with the learned potential PET-MAD and D3(BJ) (129 atoms): 665 s on 16 vCPUs (AMD EPYC).", "relaxations with a learned potential, and not DFT (120 atoms): 34 s on one shared H100.", "checks of the proposed structures with the learned potential PET-MAD and D3(BJ) (129 atoms): 66 s on 8 vCPUs (AMD EPYC).", "single points of a molecule or a capped cluster in HSE06-D3(BJ), ωB97M-V, r²SCAN+rVV10, in a triple-zeta basis, in PySCF (3 atoms): 12 s on 8 vCPUs (AMD EPYC)."]}